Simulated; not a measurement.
{"formula": "CoSnAs", "space_group": "P2_1/c", "property": "Mössbauer parameters", "of": {"nucleus": "119Sn"}, "method": {"name": "r²SCAN", "program": "dft", "known_error": "In our tests its isomer shifts missed 27 measured ones by 0.12 mm/s on average, and its splittings were typically a quarter off, and too large for tin(II)."}, "notes": ["The parameters are for atoms at rest. Velocities are for the γ ray of 23.87 keV. The splitting has the sign of eQVzz, for the excited level's tabulated quadrupole moment Q of −132 mb (Stone, IAEA, INDC(NDS)-0833, 2021).", "The isomer shift is against CaSnO₃ or SnO₂, from the density at the nucleus by a straight line that is fitted to the measured shifts of 27 sites. How well it ranks similar crystals hasn't been tested.", "Spin–orbit coupling is left out, which can move the gradients at and beside Sn. In our tests it moved some heavy elements' by next to nothing, and Bi's in Bi₂Se₃ by over half.", "The remaining notes are on the crystal's structure and ground state.", "r²SCAN puts the magnetic metals Cr, Fe and Co too low in energy beside many of their compounds, so one that has been made can seem unstable, most of all where that element is among its competing phases. r²SCAN puts grey tin, the reference for Sn, about 0.1 eV per atom too far below white tin, the metal (against the real difference in Mehl et al., arXiv:2010.07168). So a metal's formation energy can be about 0.1 eV too high for each Sn atom, as our fit to measured intermetallics also finds, with a wide scatter. That changes its energy above the hull only where elemental Sn is a competing phase."], "structure": {"cell": {"a": 6.232, "b": 6.046, "c": 6.27, "beta": 114.78}, "sites": [["Co", "4e", 0.1979, 0.022, 0.1983], ["Sn", "4e", 0.3578, 0.6408, 0.1224], ["As", "4e", 0.1462, 0.1409, 0.8378]], "relaxed_in": "r²SCAN", "starting_structure": "a calculated one from the Alexandria database"}, "values": {"sites": {"Sn": {"isomer_shift_mm_per_s": 2.29, "quadrupole_splitting_mm_per_s": -1.47, "Vzz_1e21_V_per_m2": 17.4, "asymmetry": 0.34, "Vzz_axis": "towards a neighbouring As"}}}, "ground_state": {"method": "r²SCAN", "program": "dft", "energy_above_hull_meV_per_atom": 66, "magnetic_order": "none"}, "notes_on_the_results": {"notes": ["By Löwdin's projections, Sn's valence shell holds 1.57 s and 2.41 p electrons, of which the p orbital along the axis of Vzz holds 0.67 electrons, and the two across it 0.87 each on average. These counts move charge from anions to cations, so they compare only between sites with like neighbours, and to about 0.03 electron. In our tests an imbalance of under 0.2 electron followed the gradient poorly. In a few test crystals an s electron was worth about +3.6 mm/s of shift, and a p electron −0.4."]}, "run_times": {"this_property": ["r²SCAN single point with electric field gradients, 2 runs (12 atoms): 22 s (432 k-points) and 34 s (864 k-points) on 16 vCPUs (AMD EPYC).", "r²SCAN single point (12 atoms, 432 k-points): 30 s on 16 vCPUs (AMD EPYC).", "Together these used 23 vCPU-minutes."]}}